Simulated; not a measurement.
{"series": "A free film of ZrO2, 6 layers of cations thick, with 4 in each, at its crystal's own lattice, with 2 × (H2O taken up) on each face of the cell, doped with 1 × (2 Gd for Zr and 1 O vacancy) in the cell", "what_changes": "the phase and its face", "about": "These values are gathered from the members' own records, and the series may have further members that aren't given here. A pair of members is compared in the methods that have both. The methods disagree on it if two put it in opposite orders, each by more than any stated margin, and it's otherwise too close to tell if one is within that margin. Signs are counted likewise. A percentage is null where the mean size is within the margin. Agreement between methods doesn't show that they're right.", "quantities": [{"quantity": "the segregation energy from the middle to the top layer, in eV for each atom of the first-named dopant", "methods_and_checks": ["Single points, in VASP unless another code is named, on r²SCAN+rVV10 structures that the learned potential PET-MAD searched, at 0 K with static nuclei. One-shot HSE06 is HSE06's energy and levels on r²SCAN+rVV10's orbitals, without self-consistency. Each member is in the lowest form that was found to keep its phase and its dopants' depth, and their sites in those needn't be alike. r²SCAN+rVV10's segregation energies, against 4 estimated from annealed surfaces (Y in ZrO2 and Al2O3, Ca in MgO and Mg in Al2O3): 143% off on average (our mark is 50%), and 3 are too large in size; 4 of 4 have the right sign. This missed our marks. Their trends across dopants, and the solution energies, are unchecked. A search with twice the effort, from another seed, found a lower form, by over 0.05 eV a cell, in 3 of 35 of the dopants' depths that keep their phase. The largest gain was 1.05 eV a cell, or 70% of their mean solution energy."], "members": [{"member": "monoclinic (P2₁/c), (-111)", "r²SCAN+rVV10": -0.905, "r²SCAN": -0.896, "PBEsol": -0.839, "LDA": -0.853, "one-shot HSE06": -0.898}, {"member": "tetragonal (P4₂/nmc), (101)", "note": "Its record lists doubts.", "r²SCAN+rVV10": -0.645, "r²SCAN": -0.608, "PBEsol": -0.539, "LDA": -0.578, "one-shot HSE06": -0.569}], "agreement": {"margin": 0.03, "all methods": {"on_each_member's_sign": {"agree": 2, "disagree": 0}, "on_each_pair's_order": {"agree": 1, "disagree": 0}}, "r²SCAN against r²SCAN+rVV10": {"on_each_member's_sign": {"agree": 2, "disagree": 0}, "on_each_pair's_order": {"agree": 1, "disagree": 0}, "mean_difference": 0.023, "mean_absolute_difference_as_percent_of_the_mean_size": 3.0, "mean_absolute_difference_in_changes_between_members_as_percent_of_their_mean_size": 10.8}, "PBEsol against r²SCAN+rVV10": {"on_each_member's_sign": {"agree": 2, "disagree": 0}, "on_each_pair's_order": {"agree": 1, "disagree": 0}, "mean_difference": 0.086, "mean_absolute_difference_as_percent_of_the_mean_size": 11.1, "mean_absolute_difference_in_changes_between_members_as_percent_of_their_mean_size": 15.4}, "LDA against r²SCAN+rVV10": {"on_each_member's_sign": {"agree": 2, "disagree": 0}, "on_each_pair's_order": {"agree": 1, "disagree": 0}, "mean_difference": 0.0595, "mean_absolute_difference_as_percent_of_the_mean_size": 7.7, "mean_absolute_difference_in_changes_between_members_as_percent_of_their_mean_size": 5.8}, "one-shot HSE06 against r²SCAN+rVV10": {"on_each_member's_sign": {"agree": 2, "disagree": 0}, "on_each_pair's_order": {"agree": 1, "disagree": 0}, "mean_difference": 0.0415, "mean_absolute_difference_as_percent_of_the_mean_size": 5.4, "mean_absolute_difference_in_changes_between_members_as_percent_of_their_mean_size": 26.5}}}, {"quantity": "the segregation energy from the middle to the second layer, in eV for each atom of the first-named dopant", "methods_and_checks": ["Single points, in VASP unless another code is named, on r²SCAN+rVV10 structures that the learned potential PET-MAD searched, at 0 K with static nuclei. One-shot HSE06 is HSE06's energy and levels on r²SCAN+rVV10's orbitals, without self-consistency. Each member is in the lowest form that was found to keep its phase and its dopants' depth, and their sites in those needn't be alike. r²SCAN+rVV10's segregation energies, against 4 estimated from annealed surfaces (Y in ZrO2 and Al2O3, Ca in MgO and Mg in Al2O3): 143% off on average (our mark is 50%), and 3 are too large in size; 4 of 4 have the right sign. This missed our marks. Their trends across dopants, and the solution energies, are unchecked. A search with twice the effort, from another seed, found a lower form, by over 0.05 eV a cell, in 3 of 35 of the dopants' depths that keep their phase. The largest gain was 1.05 eV a cell, or 70% of their mean solution energy."], "members": [{"member": "monoclinic (P2₁/c), (-111)", "r²SCAN+rVV10": -0.244, "r²SCAN": -0.246, "PBEsol": -0.257, "LDA": -0.274, "one-shot HSE06": -0.252}, {"member": "tetragonal (P4₂/nmc), (101)", "note": "Its record lists doubts.", "r²SCAN+rVV10": -0.274, "r²SCAN": -0.257, "PBEsol": -0.292, "LDA": -0.313, "one-shot HSE06": -0.266}], "agreement": {"margin": 0.03, "all methods": {"on_each_member's_sign": {"agree": 2, "disagree": 0}, "on_each_pair's_order": {"agree": 0, "disagree": 0, "too_close_to_tell": 1}}, "r²SCAN against r²SCAN+rVV10": {"on_each_member's_sign": {"agree": 2, "disagree": 0}, "on_each_pair's_order": {"agree": 0, "disagree": 0, "too_close_to_tell": 1}, "mean_difference": 0.0075, "mean_absolute_difference_as_percent_of_the_mean_size": 3.7, "mean_absolute_difference_in_changes_between_members_as_percent_of_their_mean_size": 63.3}, "PBEsol against r²SCAN+rVV10": {"on_each_member's_sign": {"agree": 2, "disagree": 0}, "on_each_pair's_order": {"agree": 0, "disagree": 0, "too_close_to_tell": 1}, "mean_difference": -0.0155, "mean_absolute_difference_as_percent_of_the_mean_size": 6.0, "mean_absolute_difference_in_changes_between_members_as_percent_of_their_mean_size": 16.7}, "LDA against r²SCAN+rVV10": {"on_each_member's_sign": {"agree": 2, "disagree": 0}, "on_each_pair's_order": {"agree": 0, "disagree": 0, "too_close_to_tell": 1}, "mean_difference": -0.0345, "mean_absolute_difference_as_percent_of_the_mean_size": 13.3, "mean_absolute_difference_in_changes_between_members_as_percent_of_their_mean_size": 30.0}, "one-shot HSE06 against r²SCAN+rVV10": {"on_each_member's_sign": {"agree": 2, "disagree": 0}, "on_each_pair's_order": {"agree": 0, "disagree": 0, "too_close_to_tell": 1}, "mean_difference": 0.0, "mean_absolute_difference_as_percent_of_the_mean_size": 3.1, "mean_absolute_difference_in_changes_between_members_as_percent_of_their_mean_size": 53.3}}}, {"quantity": "the segregation energy from the second to the top layer, in eV for each atom of the first-named dopant", "methods_and_checks": ["Single points, in VASP unless another code is named, on r²SCAN+rVV10 structures that the learned potential PET-MAD searched, at 0 K with static nuclei. One-shot HSE06 is HSE06's energy and levels on r²SCAN+rVV10's orbitals, without self-consistency. Each member is in the lowest form that was found to keep its phase and its dopants' depth, and their sites in those needn't be alike. r²SCAN+rVV10's segregation energies, against 4 estimated from annealed surfaces (Y in ZrO2 and Al2O3, Ca in MgO and Mg in Al2O3): 143% off on average (our mark is 50%), and 3 are too large in size; 4 of 4 have the right sign. This missed our marks. Their trends across dopants, and the solution energies, are unchecked. A search with twice the effort, from another seed, found a lower form, by over 0.05 eV a cell, in 3 of 35 of the dopants' depths that keep their phase. The largest gain was 1.05 eV a cell, or 70% of their mean solution energy."], "members": [{"member": "monoclinic (P2₁/c), (-111)", "r²SCAN+rVV10": -0.661, "r²SCAN": -0.65, "PBEsol": -0.581, "LDA": -0.579, "one-shot HSE06": -0.645}, {"member": "tetragonal (P4₂/nmc), (101)", "note": "Its record lists doubts.", "r²SCAN+rVV10": -0.371, "r²SCAN": -0.351, "PBEsol": -0.247, "LDA": -0.265, "one-shot HSE06": -0.304}], "agreement": {"margin": 0.03, "all methods": {"on_each_member's_sign": {"agree": 2, "disagree": 0}, "on_each_pair's_order": {"agree": 1, "disagree": 0}}, "r²SCAN against r²SCAN+rVV10": {"on_each_member's_sign": {"agree": 2, "disagree": 0}, "on_each_pair's_order": {"agree": 1, "disagree": 0}, "mean_difference": 0.0155, "mean_absolute_difference_as_percent_of_the_mean_size": 3.0, "mean_absolute_difference_in_changes_between_members_as_percent_of_their_mean_size": 3.1}, "PBEsol against r²SCAN+rVV10": {"on_each_member's_sign": {"agree": 2, "disagree": 0}, "on_each_pair's_order": {"agree": 1, "disagree": 0}, "mean_difference": 0.102, "mean_absolute_difference_as_percent_of_the_mean_size": 19.8, "mean_absolute_difference_in_changes_between_members_as_percent_of_their_mean_size": 15.2}, "LDA against r²SCAN+rVV10": {"on_each_member's_sign": {"agree": 2, "disagree": 0}, "on_each_pair's_order": {"agree": 1, "disagree": 0}, "mean_difference": 0.094, "mean_absolute_difference_as_percent_of_the_mean_size": 18.2, "mean_absolute_difference_in_changes_between_members_as_percent_of_their_mean_size": 8.3}, "one-shot HSE06 against r²SCAN+rVV10": {"on_each_member's_sign": {"agree": 2, "disagree": 0}, "on_each_pair's_order": {"agree": 1, "disagree": 0}, "mean_difference": 0.0415, "mean_absolute_difference_as_percent_of_the_mean_size": 8.0, "mean_absolute_difference_in_changes_between_members_as_percent_of_their_mean_size": 17.6}}}, {"quantity": "the solution energy in the middle, against the dopants' and the host's own compounds, in eV for each atom of the first-named dopant", "methods_and_checks": ["Single points, in VASP unless another code is named, on r²SCAN+rVV10 structures that the learned potential PET-MAD searched, at 0 K with static nuclei. One-shot HSE06 is HSE06's energy and levels on r²SCAN+rVV10's orbitals, without self-consistency. Each member is in the lowest form that was found to keep its phase and its dopants' depth, and their sites in those needn't be alike. r²SCAN+rVV10's segregation energies, against 4 estimated from annealed surfaces (Y in ZrO2 and Al2O3, Ca in MgO and Mg in Al2O3): 143% off on average (our mark is 50%), and 3 are too large in size; 4 of 4 have the right sign. This missed our marks. Their trends across dopants, and the solution energies, are unchecked. A search with twice the effort, from another seed, found a lower form, by over 0.05 eV a cell, in 3 of 35 of the dopants' depths that keep their phase. The largest gain was 1.05 eV a cell, or 70% of their mean solution energy."], "members": [{"member": "monoclinic (P2₁/c), (-111)", "r²SCAN+rVV10": 0.669, "r²SCAN": 0.693, "PBEsol": 0.618, "LDA": 0.56, "one-shot HSE06": 0.676}, {"member": "tetragonal (P4₂/nmc), (101)", "note": "Its record lists doubts.", "r²SCAN+rVV10": -0.074, "r²SCAN": -0.052, "PBEsol": -0.173, "LDA": -0.29, "one-shot HSE06": -0.113}], "agreement": {"margin": 0.03, "all methods": {"on_each_member's_sign": {"agree": 2, "disagree": 0}, "on_each_pair's_order": {"agree": 1, "disagree": 0}}, "r²SCAN against r²SCAN+rVV10": {"on_each_member's_sign": {"agree": 2, "disagree": 0}, "on_each_pair's_order": {"agree": 1, "disagree": 0}, "mean_difference": 0.023, "mean_absolute_difference_as_percent_of_the_mean_size": 6.2, "mean_absolute_difference_in_changes_between_members_as_percent_of_their_mean_size": 0.3}, "PBEsol against r²SCAN+rVV10": {"on_each_member's_sign": {"agree": 2, "disagree": 0}, "on_each_pair's_order": {"agree": 1, "disagree": 0}, "mean_difference": -0.075, "mean_absolute_difference_as_percent_of_the_mean_size": 20.2, "mean_absolute_difference_in_changes_between_members_as_percent_of_their_mean_size": 6.5}, "LDA against r²SCAN+rVV10": {"on_each_member's_sign": {"agree": 2, "disagree": 0}, "on_each_pair's_order": {"agree": 1, "disagree": 0}, "mean_difference": -0.162, "mean_absolute_difference_as_percent_of_the_mean_size": 43.7, "mean_absolute_difference_in_changes_between_members_as_percent_of_their_mean_size": 14.4}, "one-shot HSE06 against r²SCAN+rVV10": {"on_each_member's_sign": {"agree": 2, "disagree": 0}, "on_each_pair's_order": {"agree": 1, "disagree": 0}, "mean_difference": -0.016, "mean_absolute_difference_as_percent_of_the_mean_size": 6.2, "mean_absolute_difference_in_changes_between_members_as_percent_of_their_mean_size": 6.2}}}, {"quantity": "the solution energy in the top layer, against the dopants' and the host's own compounds, in eV for each atom of the first-named dopant", "methods_and_checks": ["Single points, in VASP unless another code is named, on r²SCAN+rVV10 structures that the learned potential PET-MAD searched, at 0 K with static nuclei. One-shot HSE06 is HSE06's energy and levels on r²SCAN+rVV10's orbitals, without self-consistency. Each member is in the lowest form that was found to keep its phase and its dopants' depth, and their sites in those needn't be alike. r²SCAN+rVV10's segregation energies, against 4 estimated from annealed surfaces (Y in ZrO2 and Al2O3, Ca in MgO and Mg in Al2O3): 143% off on average (our mark is 50%), and 3 are too large in size; 4 of 4 have the right sign. This missed our marks. Their trends across dopants, and the solution energies, are unchecked. A search with twice the effort, from another seed, found a lower form, by over 0.05 eV a cell, in 3 of 35 of the dopants' depths that keep their phase. The largest gain was 1.05 eV a cell, or 70% of their mean solution energy."], "members": [{"member": "monoclinic (P2₁/c), (-111)", "r²SCAN+rVV10": -0.236, "r²SCAN": -0.204, "PBEsol": -0.221, "LDA": -0.293, "one-shot HSE06": -0.221}, {"member": "tetragonal (P4₂/nmc), (101)", "note": "Its record lists doubts.", "r²SCAN+rVV10": -0.719, "r²SCAN": -0.66, "PBEsol": -0.712, "LDA": -0.867, "one-shot HSE06": -0.683}], "agreement": {"margin": 0.03, "all methods": {"on_each_member's_sign": {"agree": 2, "disagree": 0}, "on_each_pair's_order": {"agree": 1, "disagree": 0}}, "r²SCAN against r²SCAN+rVV10": {"on_each_member's_sign": {"agree": 2, "disagree": 0}, "on_each_pair's_order": {"agree": 1, "disagree": 0}, "mean_difference": 0.0455, "mean_absolute_difference_as_percent_of_the_mean_size": 9.5, "mean_absolute_difference_in_changes_between_members_as_percent_of_their_mean_size": 5.6}, "PBEsol against r²SCAN+rVV10": {"on_each_member's_sign": {"agree": 2, "disagree": 0}, "on_each_pair's_order": {"agree": 1, "disagree": 0}, "mean_difference": 0.011, "mean_absolute_difference_as_percent_of_the_mean_size": 2.3, "mean_absolute_difference_in_changes_between_members_as_percent_of_their_mean_size": 1.7}, "LDA against r²SCAN+rVV10": {"on_each_member's_sign": {"agree": 2, "disagree": 0}, "on_each_pair's_order": {"agree": 1, "disagree": 0}, "mean_difference": -0.103, "mean_absolute_difference_as_percent_of_the_mean_size": 21.5, "mean_absolute_difference_in_changes_between_members_as_percent_of_their_mean_size": 18.8}, "one-shot HSE06 against r²SCAN+rVV10": {"on_each_member's_sign": {"agree": 2, "disagree": 0}, "on_each_pair's_order": {"agree": 1, "disagree": 0}, "mean_difference": 0.0255, "mean_absolute_difference_as_percent_of_the_mean_size": 5.3, "mean_absolute_difference_in_changes_between_members_as_percent_of_their_mean_size": 4.3}}}, {"quantity": "the change in the top's vacuum level over the bottom's, with the dopants in the top layer, in eV", "methods_and_checks": ["Single points, in VASP unless another code is named, on r²SCAN+rVV10 structures that the learned potential PET-MAD searched, at 0 K with static nuclei. One-shot HSE06 is HSE06's energy and levels on r²SCAN+rVV10's orbitals, without self-consistency. Each member is in the lowest form that was found to keep its phase and its dopants' depth, and their sites in those needn't be alike. It hasn't been checked against measurements. A search with twice the effort, from another seed, found a lower form, by over 0.05 eV a cell, in 3 of 35 of the dopants' depths that keep their phase. The largest gain was 1.05 eV a cell, or 70% of their mean solution energy. With hydrogen on the faces, the levels depend on which of several nearly tied arrangements is lowest. In 33 of our first 94 watered films with several forms, those within 0.1 eV of each other differed by over 0.5 eV in the vacuum's step, and by up to 1.9 eV, or 30% of an ionisation energy. A doped film often has several nearly tied forms, and which is lowest can change the vacuum's step by 1 eV, or as much as its whole size."], "members": [{"member": "monoclinic (P2₁/c), (-111)", "r²SCAN+rVV10": -1.47, "r²SCAN": -1.48, "PBEsol": -1.43, "LDA": -1.43}, {"member": "tetragonal (P4₂/nmc), (101)", "note": "Its record lists doubts.", "r²SCAN+rVV10": -1.23, "r²SCAN": -1.23, "PBEsol": -1.15, "LDA": -1.16}], "agreement": {"margin": 0.05, "all methods": {"on_each_member's_sign": {"agree": 2, "disagree": 0}, "on_each_pair's_order": {"agree": 1, "disagree": 0}}, "r²SCAN against r²SCAN+rVV10": {"on_each_member's_sign": {"agree": 2, "disagree": 0}, "on_each_pair's_order": {"agree": 1, "disagree": 0}, "mean_difference": -0.005, "mean_absolute_difference_as_percent_of_the_mean_size": 0.4, "mean_absolute_difference_in_changes_between_members_as_percent_of_their_mean_size": 4.2}, "PBEsol against r²SCAN+rVV10": {"on_each_member's_sign": {"agree": 2, "disagree": 0}, "on_each_pair's_order": {"agree": 1, "disagree": 0}, "mean_difference": 0.06, "mean_absolute_difference_as_percent_of_the_mean_size": 4.4, "mean_absolute_difference_in_changes_between_members_as_percent_of_their_mean_size": 16.7}, "LDA against r²SCAN+rVV10": {"on_each_member's_sign": {"agree": 2, "disagree": 0}, "on_each_pair's_order": {"agree": 1, "disagree": 0}, "mean_difference": 0.055, "mean_absolute_difference_as_percent_of_the_mean_size": 4.1, "mean_absolute_difference_in_changes_between_members_as_percent_of_their_mean_size": 12.5}}}]}